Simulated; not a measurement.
{"formula": "Ho7PtI12", "space_group": "R-3", "property": "band gap", "method": {"name": "HSE06, without phonons or spin–orbit coupling, but for the values that name the coupling", "program": "our DFT code", "known_error": "We have no test on such magnets, and in our tests on 44 magnetic insulators of 3d metals HSE06 missed the measured gap by 0.7 eV on average."}, "notes": ["Whether the gap is direct is judged in the zone of the magnetic cell, which is twice as large as the crystal's primitive cell and folds its bands.", "Real 4f levels can lie within the gap, and absorb light below it.", "That is with the moments along c, and is only an estimate, since a magnet's band edges may be other states in the two methods.", "The remaining notes are on the crystal's structure and ground state.", "Ho is calculated as trivalent, with its 4f electrons held in the core, so their moment and levels are left out. Its PAW file is pslibrary's, regenerated with an added f projector that was set by agreement with VASP.", "The ground state's values with spin–orbit coupling are our DFT code's without it, plus the changes that VASP finds in r²SCAN, since our DFT code can't add it with our PAW files that hold 4f electrons in the core.", "r²SCAN+rVV10 can choose the wrong magnetic order, or give one to a crystal that really has none."], "caution": "The crystal's structure or ground state is in some doubt; see the notes after the results.", "values": {"band_gap_eV": 0.48, "gap_type": "indirect", "least_direct_gap_eV": 0.55, "band_gap_with_spin_orbit_eV": 0.47, "sizes_of_the_largest_moments_within_atomic_spheres_μB": {"Ho": 0.27}}, "structure": {"cell": {"a": 15.391, "c": 10.447}, "sites": [["Ho", "3a", 0, 0, 0], ["Ho", "18f", 0.0446, 0.1593, 0.3516], ["Pt", "3b", 0, 0, 0.5], ["I", "18f", 0.0184, 0.5865, 0.161], ["I", "18f", 0.0524, 0.1858, 0.8417]], "relaxed_in": "r²SCAN+rVV10", "starting_structure": "a calculated one from the Materials Project"}, "ground_state": {"method": "r²SCAN+rVV10", "program": "our DFT code", "energy_above_hull_meV_per_atom": 7, "band_gap_eV": 0.21, "band_gap_with_spin_orbit_eV": 0.2, "magnetic_order_without_4f_moments": "antiferromagnetic"}, "notes_on_the_results": {"notes": ["The gap with spin–orbit coupling is HSE06's, less the 0.01 eV that the coupling takes from the gap in VASP's r²SCAN on this structure.", "The coupling changes the ground state's gap by at most a third, and on average narrows its direct gaps by under a third of the least one, so the bands are taken not to be inverted by it.", "The remaining notes are on the crystal's structure and ground state.", "The spins lie 9.5 Å or more apart and hardly couple, so they would be paramagnetic at all but the lowest temperatures.", "The ground state's band edges weren't searched for again with spin–orbit coupling, so its gap with that may be too wide."]}, "run_times": {"this_property": ["Our DFT code, HSE06 single point with band energies, 2 runs (40 atoms, 4 k-points, spin-polarised): 1.7 h (bands at 3 k-points) and 3.8 h (bands at 8 k-points) on 32 vCPUs (AMD EPYC).", "Our DFT code, PBEsol+U single point (40 atoms, 4 k-points, spin-polarised): 32 s on 16 vCPUs (AMD EPYC).", "Our DFT code, HSE06 single point (40 atoms, 4 k-points, spin-polarised): 19 min on 32 vCPUs (AMD EPYC).", "Together these used 188 vCPU-hours."]}}